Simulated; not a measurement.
{"formula": "Ce2PO2", "space_group": "P-3m1", "property": "electric field gradients and quadrupole couplings", "method": {"name": "r²SCAN", "program": "dft", "known_error": "In our tests on 74 crystals, none a known magnet or with a U, 83 quadrupole couplings lay typically 10% from the measured ones, but small ones can be far off, and in four salts with nearly degenerate d orbitals Fe's Mössbauer splittings were mostly 1.6 to 3 times too large."}, "notes": ["The gradients are for atoms at rest. Vzz is the tensor's principal value of largest size. A coupling is the size of eQVzz/h, for the isotope's tabulated quadrupole moment Q (Stone, IAEA, INDC(NDS)-0833, 2021).", "Spin–orbit coupling is left out, which can move the gradients at and beside Ce. In our tests it moved some heavy elements' by next to nothing, and Bi's in Bi₂Se₃ by over half.", "The gradients are those of the magnetic state, whose order, uneven filling of the orbitals or slight distortion can give a site a gradient or an asymmetry that the structure's symmetry forbids. Where it makes a site's atoms differ, the largest is given. An NQR line leaves out the hyperfine field of that order, which would split it.", "The remaining notes are on the crystal's structure and ground state.", "r²SCAN leaves the 4f electron of trivalent Ce at the Fermi level, which can make an insulator a metal. A partly filled 4f shell has several states in r²SCAN, and a calculation can end in one that is up to 0.1 eV per atom above the lowest.", "Without a U, r²SCAN can turn an insulating oxide or halide with moments into a metal.", "r²SCAN can give a metal moments that are too large, or that the real one lacks, and can choose the wrong order."], "caution": "Some of these results are doubtful; see the notes after them.", "structure": {"cell": {"a": 3.95, "c": 6.781}, "sites": [["Ce", "2d", "1/3", "2/3", 0.2756], ["P", "1a", 0, 0, 0], ["O", "2d", "1/3", "2/3", 0.6234]], "relaxed_in": "r²SCAN", "starting_structure": "a guess, made by putting other elements into another crystal's structure, and relaxing or resizing it with learned potentials"}, "values": {"sites": {"Ce": {"Vzz_1e21_V_per_m2": null}, "P": {"Vzz_1e21_V_per_m2": 0.14, "asymmetry": 0.0}, "O": {"Vzz_1e21_V_per_m2": -1.07, "asymmetry": 0.0, "Vzz_axis": "along c (towards a neighbouring Ce)", "isotope": "17O", "quadrupole_coupling_size_MHz": 0.661, "highest_NQR_line_MHz": 0.198}}}, "ground_state": {"method": "r²SCAN", "program": "dft", "energy_above_hull_meV_per_atom": 0, "magnetic_order": "antiferromagnetic", "kind_of_order_is_decided_in_this_method": false}, "notes_on_the_results": {"notes": ["In 10²¹ V/m², Vzz comes out as +0.5 (asymmetry 0.00) at Ce. That isn't given as a value, since the f shell may be partly filled, and this calculation can't be relied on for which of its orbitals are filled.", "By Löwdin's projections, O's p orbital along the axis of Vzz holds 1.63 electrons, and the two across it 1.61 each on average. These counts move charge from anions to cations, so they compare only between sites with like neighbours, and to about 0.03 electron. In our tests an imbalance of under 0.2 electron followed the gradient poorly.", "At P, a coarser mesh of k-points may change the gradient by up to a quarter, or by 0.04 × 10²¹ V/m² where it is small.", "The remaining notes are on the crystal's structure and ground state.", "The magnetic order is undecided, since the lowest states are too close to rank with confidence."]}, "run_times": {"this_property": ["r²SCAN single point with electric field gradients, 2 runs (10 atoms, spin-polarised): 57 s (1,280 k-points) and 88 s (2,592 k-points) on 16 vCPUs (Intel Xeon).", "r²SCAN single point (10 atoms, 676 k-points, spin-polarised): 30 s on 16 vCPUs (Intel Xeon).", "Together these used 47 vCPU-minutes."]}}